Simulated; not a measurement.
{"title": "On bare Cr₂O₃(01-12), one Cr atom takes 1 acac", "sort": "removal by an acid", "process": "A model of a step in thermal atomic layer etching. Materials and reagents are varied systematically, so this pair needn't be a known or workable etch.", "surface": "bare Cr₂O₃(01-12). The reacting atom is one of the top Cr atoms, chosen for its low coordination. It starts with 5 O as neighbours.", "notation": "Each energy is that of its equation's right side less the left, so it's negative where energy is released. What isn't in square brackets is a gas. acac is acetylacetonate.", "series": [{"series": "On oxides, a metal atom takes 1 acac", "what_changes": "the surface", "here": "bare Cr₂O₃(01-12)"}, {"series": "On bare Cr₂O₃(01-12), one Cr atom takes 1 of an anionic ligand", "what_changes": "the ligand", "here": "acac"}, {"series": "On bare Cr₂O₃(01-12), one Cr atom takes one acac after another", "what_changes": "their number", "here": 1}], "method": {"slab": "The slab was cut from the crystal, at r²SCAN+rVV10's lattice, as a stoichiometric and nonpolar one whose ending the learned potential PET-MAD chose. Both its sides were relaxed in r²SCAN+rVV10 before its lowest atoms were held. Its ions start in high spin, in an antiferromagnetic order. The searches for lower electronic states keep that order, and no Hubbard U is used. For this record DFT relaxed all but the 40 held atoms of the slab's 150 (Cr₆₀O₉₀), in a periodic cell of 11.22 by 11.79 Å at 86° (1.32 nm²) that is 30 Å high.", "dft": "Plane-wave PAW DFT in our DFT code, with a cutoff of 570 eV (around which the plane waves fade out), the Γ point alone, Gaussian smearing of 0.02 eV and a dipole correction. Each gas is one molecule in a box, at the same cutoff. Structures were converged on r²SCAN+rVV10's own forces, to 0.03 eV/Å unless a doubt says otherwise, by our optimiser, in which a learned potential only chooses the next point. Each energy is then a single point with a search for lower electronic states, magnetic ones included. The values in HSE06-D3(BJ), rev-vdW-DF2, RPBE and ωB97M-V are such single points on r²SCAN+rVV10's structures, and not those methods' own minima or saddles. RPBE has no dispersion term, so can put a state that dispersion binds, as it does a large adsorbed molecule, far too high.", "search": "Each changed surface was searched with the potential PET-MAD-S 1.6, learned from r²SCAN without spin, with D3(BJ) added, in 432 relaxations from random starts, short hot dynamics, ligands placed anew, hops of anions and hops of protons. That potential was shown Ga in place of Cr. The lowest forms were then annealed and ranked again by a second learned potential, for further starts. Only forms in which every ligand is whole and bonded to the reacting atom, and no other metal atom has moved by over 1.6 Å, were counted. Those counts include a deeper search, from new starts and with more moves of anions, for the surface with 1 acac on its Cr atom and 1 H on its O atoms. Molecules' shapes and spins were searched with the learned potential OrbMol-v2. DFT relaxed the lowest one or few of each, and its own lowest is given. A lower form may exist."}, "known_errors": ["This sort missed our check against whether acetylacetone etches oxide powders continuously, a little or not at all, which tests only an order. Over 9 cases, the energy of an atom's whole removal from one flat face in r²SCAN+rVV10 put 7 of 20 like pairs (35%) in the measured order, where the mark was 75% and chance gives 50%. So these energies alone don't tell which oxides an acid etches. No other acid was tested. Split afterwards, 4 of 6 pairs of one valence were right, but only 3 of the other 14. The likely reason is that these energies lack the entropy of the gas that is used up, and so favour a metal that takes more ligands.", "A search with twice the effort and another seed led DFT to a form of one of the changed surfaces over 0.1 eV lower in 11 of 46 repeated cases (by up to 1.33 eV). Those repeats were made without any deeper search. On halides, slabs with 1.5 to 2.1 times the atoms changed 12 cases' energies by 0.076 eV on average (2.1% of their mean size), and by at most 0.22. VASP, on the same structures and where it found the same total moments, changed 26 cases' energies by 0.035 eV on average (1.3% of their mean size), and by at most 0.18. A finer k-mesh changed 24 cases' energies by 0.007 eV on average (0.2% of their mean size), and by at most 0.08.", "With two or more ligands on the atom, one search alone can miss a far lower form. ", "Molecules and crystals passed our check of the changes between like cases, against measured or tabulated enthalpies, which include the vibrations that these energies lack. r²SCAN+rVV10's mean errors, with their shares of the enthalpies' mean size, were 0.17 eV (5%) for 19 sublimations of halides, 0.10 eV (9%) for 13 gaseous dimers and adducts, 0.31 eV (33%) for 9 gas reactions that each exchange two to four F for Cl (half of it from InF₃ alone) and 0.33 eV (35%) for 4 reactions that form gaseous acetylacetonates. In the first two groups its values mostly lie above the enthalpies. On r²SCAN+rVV10's structures the four shares were 4, 8, 50 and 52% in HSE06-D3(BJ); 11, 10, 39 and 46% in rev-vdW-DF2; 43, 42, 41 and 53% in RPBE; 4, 5, 35 and 24% in ωB97M-V.", "Energies are electronic ones, extrapolated to no smearing, with no zero-point, thermal or entropy terms and no spin–orbit coupling. They hold for this slab and coverage, and the slab's size wasn't varied for this case.", "These are differences between minima. No barrier was calculated, nor any decomposition of the ligands, and each gas is the one written molecule, though some would condense or form larger ones."], "values": [{"quantity": "energy to take up the last ligand from its acid", "definition": "[the starting surface] + Hacac → [the surface with 1 acac on its Cr atom and 1 H on its O atoms]", "eV": {"r²SCAN+rVV10": -2.68, "HSE06-D3(BJ)": -2.58, "rev-vdW-DF2": -2.11, "RPBE": -0.68, "ωB97M-V": -2.88}, "agreement": "The 4 methods with dispersion agree on the sign, and span 0.77 eV, or 29% of r²SCAN+rVV10's value. RPBE, without dispersion, has the same sign as r²SCAN+rVV10."}], "states": {"about": "All of these are r²SCAN+rVV10's, unless a key names another method. An atom's number is its place in the cell, and a bonded neighbour is any atom within about 1.3 times the sum of the covalent radii. Atoms' moments are Hirshfeld's. A slab's gap and edges are those of the whole thin slab at its k-points, surface states and underside included, so they aren't the material's own. The dipole is the whole cell's, and is positive where its positive end is on top. Numbers differ from state to state. Positions are those of the reacting atom, its ligands and their bonded neighbours, or of the atoms around a vacancy, with the vacuum along +z.", "each": [{"state": "the starting surface", "formula": "Cr₆₀O₉₀", "bonded_neighbours_Å": {"Cr60": "O133 1.88, O130 1.92, O131 1.94, O117 1.98, O127 2.04"}, "bonds_that_tie_it_to_the_surface_Å": {"Cr60": [1.88, 1.92, 1.94, 1.98, 2.04]}, "bader_charges_e": {"Cr60": 1.8}, "moments_muB": {"cell": 0.0, "Cr60": 2.66, "sizes on the other Cr": "2.56 to 2.66"}, "gap_eV": {"r²SCAN+rVV10": 1.7, "HSE06-D3(BJ)": 3.54}, "band_edges_from_the_vacuum_eV": {"r²SCAN+rVV10": {"highest_filled": -5.16, "lowest_empty": -3.45}, "HSE06-D3(BJ)": {"highest_filled": -6.39, "lowest_empty": -2.85}}, "dipole_e_Å": 0.0, "positions_Å": "Cr60 1.31 7.80 14.93; O117 2.99 8.68 14.37; O127 2.21 6.06 14.37; O130 0.54 7.76 13.18; O131 -0.12 6.57 15.38; O133 0.35 9.36 15.38"}, {"state": "the surface with 1 acac on its Cr atom and 1 H on its O atoms", "formula": "Cr₆₀C₅H₈O₉₂", "other_starts_relaxed_by_dft_lie_higher_by_eV": [0.39, 0.95], "bonded_neighbours_Å": {"Cr60": "O133 1.90, O157 1.93, O117 1.93, O130 2.01, O127 2.06, O131 2.07", "H165": "O131 0.98"}, "bonds_that_tie_it_to_the_surface_Å": {"Cr60": [1.9, 1.93, 2.01, 2.06, 2.07]}, "ligands'_bonds_to_metal_atoms_Å": ["acac: O151–Cr57 1.98, O157–Cr60 1.93"], "rise_from_its_starting_place_Å": 0.1, "bader_charges_e": {"Cr60": 1.87, "O151": -1.25, "O157": -1.24, "sum over the ligands": -0.67}, "moments_muB": {"cell": 0.0, "Cr60": 2.62, "sizes on the other Cr": "2.55 to 2.66"}, "gap_eV": {"r²SCAN+rVV10": 1.43, "HSE06-D3(BJ)": 3.16}, "band_edges_from_the_vacuum_eV": {"r²SCAN+rVV10": {"highest_filled": -4.65, "lowest_empty": -3.23}, "HSE06-D3(BJ)": {"highest_filled": -5.85, "lowest_empty": -2.7}}, "dipole_e_Å": 0.3, "positions_Å": "Cr57 2.35 4.20 15.06; Cr60 1.42 7.84 15.03; O117 3.01 8.69 14.33; O127 2.21 6.07 14.34; O130 0.55 7.75 13.22; O131 -0.14 6.55 15.46; O133 0.35 9.38 15.37; O151 1.82 4.87 16.86; C152 2.71 4.97 17.79; C153 3.17 3.69 18.41; C154 3.27 6.18 18.20; C155 3.01 7.41 17.57; C156 3.93 8.59 17.78; O157 1.99 7.58 16.85; H158 3.90 3.84 19.20; H159 3.60 3.07 17.62; H160 2.31 3.15 18.80; H161 4.07 6.14 18.93; H162 4.98 8.30 17.70; H163 3.78 9.01 18.78; H164 3.67 9.38 17.07; H165 0.21 5.97 16.17"}, {"state": "Hacac", "formula": "C₅H₈O₂", "bonded_neighbours_Å": {"H1": "O8 1.03"}, "bader_charges_e": {"H1": 0.65, "O8": -1.2}}]}, "run_times": ["r²SCAN+rVV10 relaxation in our DFT code, with the learned potential PET-MAD choosing the steps, 4 runs (150 to 165 atoms): 322 to 362 s each on 16 vCPUs (AMD EPYC).", "r²SCAN+rVV10 single point in our DFT code, with a search for lower electronic states, 4 runs (150 to 165 atoms): 132 to 179 s each on 16 vCPUs (AMD EPYC).", "search for low forms with the learned potential PET-MAD and D3(BJ), 4 runs (152 to 165 atoms): 2,254 to 3,600 s each on 16 vCPUs (AMD EPYC, Intel Xeon).", "search for low forms with the learned potential PET-MAD and D3(BJ) (150 atoms): 2,952 s on 32 vCPUs (AMD EPYC).", "rev-vdW-DF2 single point in our DFT code, with a search for lower electronic states, 2 runs (150 to 165 atoms): 69 to 110 s each on 16 vCPUs (AMD EPYC).", "RPBE single point in our DFT code, with a search for lower electronic states, 2 runs (150 to 165 atoms): 64 to 96 s each on 16 vCPUs (AMD EPYC).", "HSE06-D3(BJ) single point in our DFT code, with a search for lower electronic states, 2 runs (150 to 165 atoms): 23 to 34 s each on one H200.", "ωB97M-V single point in our DFT code, with a search for lower electronic states, 2 runs (150 to 165 atoms): 69 to 80 s each on one H200.", "anneals by molecular dynamics, and relaxations with a learned potential, and not DFT (165 atoms): 116 s on one shared H100.", "search for a molecule's low forms with the learned potential OrbMol-v2 (15 atoms): 105 s on 8 vCPUs (AMD EPYC).", "r²SCAN+rVV10 relaxation of a molecule in our DFT code, with the learned potential OrbMol-v2 choosing the steps (15 atoms): 28 s on 16 vCPUs (AMD EPYC).", "r²SCAN+rVV10 single point of a molecule in our DFT code, with a search for lower electronic states (15 atoms): 48 s on 8 vCPUs (AMD EPYC).", "rev-vdW-DF2 single point of a molecule in our DFT code, with a search for lower electronic states (15 atoms): 30 s on 8 vCPUs (AMD EPYC).", "RPBE single point of a molecule in our DFT code, with a search for lower electronic states (15 atoms): 18 s on 8 vCPUs (AMD EPYC).", "HSE06-D3(BJ) single point of a molecule in our DFT code, with a search for lower electronic states (15 atoms): 13 s on one H200.", "ωB97M-V single point of a molecule in our DFT code, with a search for lower electronic states (15 atoms): 21 s on one H200."]}